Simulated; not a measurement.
{"formula": "K5OsO6", "space_group": "C2/m", "property": "orbital make-up of the electronic states", "method": {"name": "r²SCAN, with Löwdin's projections of the states", "program": "our DFT code", "known_error": "In our tests on 61 crystals, our DFT code and VASP agreed within 0.05 eV on a centre and 1 point on a share nine times in ten, but another choice of orbitals often changes a share by 10 to 60% of itself, and typically moves a centre by 0.1 eV, or by 0.3 for an early metal's d and 0.7 for a metal's p."}, "notes": ["Our DFT code projects the states on free atoms' orbitals, made orthogonal by Löwdin's method, and our own script averages over energy, so counts and shares are approximate.", "A shell's centre is the mean energy of the middle 80% of its filled states, over all its element's atoms, and its marks are the means around their 10% and 90% points. Its count includes its share of the bonds, so a formally empty shell has one too.", "What a shell has below the lowest energy that is counted, as in the 2s bands of N, O and F, is left out, so its count can be short.", "Energies are from the valence-band top, and states are counted down to −12 eV, or −17 for K 3p. A shell may have gaps between its marks, so its centre is a mean and needn't be a level. Weight in a distant band can pull a mark far out, and the centre too.", "The shares of the highest filled and the lowest empty state are means over any states that are degenerate with them. Those within 0.3 eV can differ, since a flatter band nearby can outweigh that state.", "The rest of the states lies in shells that aren't named, such as most elements' outer s, or in no orbital, as between the atoms. Most metals' empty p shells aren't projected on, so their neighbours' counts and shares take in part of that weight.", "These states are calculated without spin–orbit coupling, which would split Os 5d.", "The remaining notes are on the crystal's structure and ground state.", "The magnetic orders were compared without spin–orbit coupling, which is strong on Os, and can change which is lowest.", "r²SCAN can choose the wrong magnetic order, or give one to a crystal that really has none."], "caution": "The crystal's structure or ground state is in some doubt; see the notes after the results.", "values": {"filled_shells": {"K 3p": {"electrons_per_atom": 5.9, "centre_eV": -13.92, "lower_mark_eV": -14.4, "upper_mark_eV": -13.4}, "Os 5d": {"electrons_per_atom": 4.8, "centre_eV": -6.13, "lower_mark_eV": -6.7, "upper_mark_eV": -3.1}, "O 2p": {"electrons_per_atom": 5.0, "centre_eV": -3.21, "lower_mark_eV": -6.2, "upper_mark_eV": -1.8}}, "shares_within_0.3_eV_of_the_valence_band_top_percent": {"O 2p": 52, "Os 5d": 41, "the rest": 7}, "shares_within_0.3_eV_of_the_conduction_band_bottom_percent": {"O 2p": 48, "Os 5d": 45, "the rest": 7}, "shares_of_the_highest_filled_state_percent": {"O 2p": 54, "Os 5d": 40, "the rest": 6}, "shares_of_the_lowest_empty_state_percent": {"O 2p": 46, "Os 5d": 45, "the rest": 9}}, "structure": {"cell": {"a": 6.333, "b": 10.868, "c": 6.139, "beta": 110.22}, "sites": [["K", "2a", 0, 0, 0], ["K", "4g", 0, 0.33, 0], ["K", "4h", 0, 0.1661, 0.5], ["Os", "2d", 0, 0.5, 0.5], ["O", "4i", 0.322, 0, 0.6865], ["O", "8j", 0.1885, 0.3744, 0.6947]], "relaxed_in": "r²SCAN", "starting_structure": "a calculated one, made by putting other elements into a structure from the Materials Project or the Crystallography Open Database and relaxing it with the learned potential PET-OMat"}, "ground_state": {"method": "r²SCAN", "program": "our DFT code", "energy_above_hull_meV_per_atom": 0, "magnetic_order": "antiferromagnetic"}, "notes_on_the_results": {"notes": ["The highest energy at which K 3p holds most of the states is −13.30 eV, and the next band begins 6.30 eV above that.", "The remaining notes are on the crystal's structure and ground state.", "Without a U, the gap in r²SCAN of a compound with moments on an open d shell can be several times too narrow."]}, "run_times": {"this_property": ["Our DFT code, r²SCAN single point with density of states (24 atoms, 108 k-points, 500-point k-mesh for the density of states, spin-polarised): 64 s on 16 vCPUs (AMD EPYC)."]}}